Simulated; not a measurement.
{"material": "amorphous SiO₂/largely crystalline HfO₂ with an oxide layer of 75% V and 25% Mg", "family": "dipole layers between amorphous silica and largely crystalline hafnia", "design": {"dopant": "Mg", "codopant": "V", "share": 75}, "added_cations_1e14_per_cm2": {"Mg": 1.81, "V": 5.44}, "method": "Learned potentials made this structure. NEP89 quenched the two films, and PET-MAD relaxed them, and then, with every mass set to 25 u, melted the middle of the stack at 5000 K, held it at 3200 K for 4.5 ps, cooled it to 1400 K in 9 ps and then to 100 K, and relaxed it. r²SCAN at 500 eV (PAW, Γ point, dipole correction) then relaxed it for up to 12 steps, towards 0.12 eV/Å. Atoms tagged 0 stayed where the potentials put them, and those tagged 2 moved as one body. The undoped stacks' and crystalline oxides' values were calculated beforehand in the DFT code, with the same PAW files. A threshold shift is the vacuum step of a blank, which is the same stack with a layer of HfO₂, less this stack's.", "check_against_measurements": "This method missed its check: for six elements, differences between mean shifts were 0.32 V off, where 0.25 was allowed and predicting no change gives 0.44. That supports a large change's direction, and not its size. The other quantities are unchecked. No measured shift was compared for V.", "limits": "There is no silicon channel, gate metal or fixed charge, and the layer was put at the interface by hand. The potentials have no explicit long-range electrostatics. PET-MAD's energies favour large dipoles more than r²SCAN's do, so it probably exaggerates differences between layers. The slab's free faces can set its gap. The melt's height is fixed by an assumed volume for each oxide, which the added thickness mostly repeats.", "note": "This is one small glass. Its step scatters from glass to glass by 0.6 to 1.2 V, depending on the layer, so only the mean of many is a prediction. A state's shares are as the DFT code divides it among the atoms, and another division would give other shares.", "zero_of_the_shifts": "The blank only adds HfO₂ to HfO₂, which should shift nothing, yet its vacuum step lies 0.26 ± 0.05 V from that of the stack with no layer, for an unknown cause. So the zero of these shifts is unsure by about that much, and those from the blank were mostly more negative than the measured ones. This layer's mean shift is negative from the blank and positive from the stack with no layer, so the calculation doesn't show which way it moves a threshold.", "threshold_shift_of_all_cells_V": {"mean": -0.154, "standard_error": 0.07, "cells": 122, "mean_from_the_stack_with_no_layer": 0.121}, "r2SCAN": {"vacuum_step_hafnia_less_silica_eV": -1.677, "slab_gap_eV": 1.838, "highest_filled_state_shares": {"O": 0.95, "Si": 0.0, "Hf": 0.05, "V": 0.0, "Mg": 0.0}, "lowest_empty_state_shares": {"O": 0.27, "Si": 0.0, "Hf": 0.02, "V": 0.71, "Mg": 0.0}, "threshold_shift_V": 0.387, "largest_force_left_eV_per_angstrom": 0.613, "dopants": {"Mg": {"effective_coordination_number": 4.37, "oxygen_bond_angstrom": 1.984, "share_of_its_oxygens_on_Si": 0.0, "share_of_its_oxygens_on_Hf": 0.78}, "V": {"effective_coordination_number": 3.88, "oxygen_bond_angstrom": 1.733, "share_of_its_oxygens_on_Si": 0.0, "share_of_its_oxygens_on_Hf": 0.71}}, "Si_O_Si_bridges": 47, "oxygens_on_one_Si": 2, "O_O_bonds": 0}, "structure_from_the_learned_potentials": {"cell_angstrom": [10.5, 10.5, 30.0], "elements": "O Si O Si O O O Si Si Si Si O O O O O O O Si O O O O O O O O Si Si O O O Si Si Si Si O O O O O Si O Si Si O O Si O O O Si Si Si O O Si O O O O O O O O O O Si Si O O Si O O O Hf Hf O O O O Hf Hf O O Hf O O O Hf Hf O Hf O O O O O O Hf Hf Hf O Hf Hf O O O O O O O O O Hf Hf Hf O O O O Hf Hf O O O Hf O O Hf O Hf Hf O Hf O O O O Hf O O O O V O Mg O O O O V V V O O O O O O O O V V O O Mg O O", "tags": "0001110010001000011100110010001011000011000011100001111111001111101111101221112211222212211111211122221112111111111222212222221111212121221222221111111111111111111111111", "positions_angstrom": [[5.39, 8.342, 6.011], [2.246, 3.444, 6.095], [2.34, 6.485, 8.079], [2.308, 9.006, 11.743], [9.036, 5.24, 10.83], [6.186, 9.294, 12.531], [1.194, 2.421, 5.378], [0.856, 8.887, 6.594], [7.731, 4.464, 10.271], [4.861, 2.137, 6.71], [2.404, 6.354, 6.45], [0.125, 1.775, 7.703], [9.608, 9.613, 10.582], [1.341, 10.381, 6.156], [5.27, 7.155, 8.327], [6.27, 3.005, 6.722], [5.158, 4.375, 8.57], [3.197, 3.718, 10.028], [1.657, 1.393, 11.43], [5.583, 6.77, 12.707], [3.773, 2.955, 5.803], [7.704, 4.504, 8.606], [8.774, 9.946, 13.038], [3.829, 4.995, 12.117], [3.962, 6.274, 6.082], [1.108, 8.76, 8.191], [2.291, 8.099, 10.391], [6.443, 4.4, 7.574], [5.823, 9.786, 6.625], [7.312, 9.922, 6.036], [7.309, 0.405, 10.364], [1.628, 7.661, 5.855], [5.448, 5.235, 12.217], [6.81, 1.734, 11.124], [0.986, 2.712, 8.683], [5.941, 8.342, 9.182], [6.418, 5.698, 6.582], [5.719, 9.681, 8.254], [2.61, 0.082, 11.471], [0.818, 8.962, 12.456], [4.353, 1.982, 8.261], [0.433, 1.247, 6.199], [5.031, 0.62, 6.152], [8.786, 10.09, 6.589], [10.086, 9.99, 12.089], [5.067, 8.296, 10.523], [3.56, 8.471, 12.63], [1.553, 7.498, 9.093], [9.752, 8.802, 6.326], [9.444, 0.815, 5.737], [1.853, 4.984, 5.76], [2.636, 4.118, 11.496], [0.066, 5.195, 10.305], [5.09, 8.198, 12.134], [0.226, 0.986, 12.098], [2.282, 2.688, 12.2], [7.209, 10.177, 13.394], [5.384, 2.337, 10.596], [0.121, 3.906, 9.33], [8.699, 10.322, 8.204], [7.522, 8.376, 9.546], [6.364, 5.138, 10.859], [5.974, 4.097, 13.199], [0.286, 6.623, 9.591], [1.465, 1.73, 9.864], [2.088, 3.343, 7.694], [1.271, 4.994, 11.391], [8.3, 9.814, 9.667], [4.54, 3.108, 9.399], [7.852, 2.93, 10.831], [6.783, 1.258, 12.761], [5.295, 6.881, 6.725], [2.777, 6.89, 18.383], [7.813, 0.588, 24.618], [7.484, 9.338, 22.805], [2.526, 5.168, 20.069], [6.059, 2.631, 14.472], [1.154, 6.758, 20.576], [10.253, 0.593, 24.567], [4.956, 9.345, 22.609], [1.564, 10.07, 18.186], [9.749, 2.023, 20.544], [1.122, 4.088, 23.094], [2.562, 4.087, 24.62], [5.003, 7.593, 24.567], [8.958, 5.839, 24.194], [6.294, 4.052, 20.898], [7.812, 4.088, 24.622], [2.235, 2.338, 22.806], [6.274, 9.178, 16.689], [4.702, 9.583, 20.441], [2.189, 3.979, 18.44], [4.898, 2.404, 20.528], [5.941, 0.699, 20.989], [2.562, 0.588, 24.62], [4.747, 0.016, 16.594], [8.835, 4.106, 13.766], [1.037, 0.999, 20.792], [7.485, 2.34, 22.807], [3.707, 5.838, 24.195], [3.708, 9.337, 24.194], [6.372, 4.09, 23.095], [10.1, 5.495, 18.495], [1.37, 8.264, 19.146], [8.01, 9.276, 19.493], [2.234, 9.338, 22.805], [0.64, 7.875, 17.123], [3.564, 3.828, 20.924], [6.476, 8.576, 20.54], [0.933, 4.218, 20.886], [6.98, 5.119, 18.222], [2.429, 10.366, 15.248], [7.656, 7.97, 17.676], [7.856, 6.382, 20.318], [9.416, 7.037, 17.416], [1.121, 0.589, 23.094], [8.958, 2.339, 24.195], [10.253, 4.094, 24.564], [10.207, 2.346, 22.61], [8.902, 3.836, 20.485], [7.813, 7.588, 24.619], [1.122, 7.589, 23.092], [8.958, 9.338, 24.194], [2.562, 7.587, 24.618], [10.206, 9.348, 22.608], [10.206, 5.847, 22.608], [1.891, 1.282, 18.97], [2.358, 4.314, 15.79], [9.75, 8.201, 19.368], [9.81, 5.564, 20.52], [2.235, 5.837, 22.805], [8.743, 1.313, 16.788], [6.372, 7.589, 23.094], [10.468, 2.1, 18.595], [6.371, 0.588, 23.093], [7.398, 2.606, 17.947], [7.485, 5.838, 22.808], [10.253, 7.594, 24.565], [5.001, 6.192, 19.619], [3.707, 2.338, 24.196], [4.957, 2.344, 22.611], [5.002, 4.093, 24.567], [5.003, 0.59, 24.566], [4.956, 5.847, 22.61], [3.598, 0.913, 15.743], [8.667, 0.443, 20.31], [0.314, 3.843, 17.693], [2.892, 8.814, 20.307], [2.738, 1.93, 17.042], [9.638, 3.219, 16.269], [4.38, 5.196, 17.293], [6.212, 3.616, 17.479], [3.348, 3.832, 16.934], [6.559, 5.418, 19.856], [5.029, 3.19, 18.664], [7.433, 10.45, 17.862], [6.963, 4.179, 15.76], [6.918, 9.669, 14.899], [4.931, 2.96, 16.203], [4.366, 1.477, 14.302], [9.192, 5.998, 15.731], [7.575, 1.647, 15.258], [4.454, 7.031, 17.948], [8.69, 4.384, 15.315], [9.838, 10.446, 16.166], [5.027, 7.481, 16.41], [0.99, 9.606, 16.305], [3.728, 0.922, 19.776], [4.936, 8.642, 18.528]]}, "structure_after_r2SCAN": {"cell_angstrom": [10.5, 10.5, 30.0], "elements": "O Si O Si O O O Si Si Si Si O O O O O O O Si O O O O O O O O Si Si O O O Si Si Si Si O O O O O Si O Si Si O O Si O O O Si Si Si O O Si O O O O O O O O O O Si Si O O Si O O O Hf Hf O O O O Hf Hf O O Hf O O O Hf Hf O Hf O O O O O O Hf Hf Hf O Hf Hf O O O O O O O O O Hf Hf Hf O O O O Hf Hf O O O Hf O O Hf O Hf Hf O Hf O O O O Hf O O O O V O Mg O O O O V V V O O O O O O O O V V O O Mg O O", "tags": "0001110010001000011100110010001011000011000011100001111111001111101111101221112211222212211111211122221112111111111222212222221111212121221222221111111111111111111111111", "positions_angstrom": [[5.39, 8.342, 6.011], [2.246, 3.444, 6.095], [2.34, 6.485, 8.079], [2.331, 9.007, 11.712], [9.073, 5.241, 10.84], [6.145, 9.376, 12.794], [1.194, 2.421, 5.378], [0.856, 8.887, 6.594], [7.769, 4.487, 10.256], [4.861, 2.137, 6.71], [2.404, 6.354, 6.45], [0.125, 1.775, 7.703], [9.627, 9.594, 10.554], [1.341, 10.381, 6.156], [5.27, 7.155, 8.327], [6.27, 3.005, 6.722], [5.158, 4.375, 8.57], [3.241, 3.708, 10.05], [1.67, 1.392, 11.422], [5.604, 6.842, 12.678], [3.773, 2.955, 5.803], [7.704, 4.504, 8.606], [8.796, 9.913, 13.004], [3.954, 4.889, 12.184], [3.962, 6.274, 6.082], [1.108, 8.76, 8.191], [2.344, 8.094, 10.365], [6.443, 4.4, 7.574], [5.823, 9.786, 6.625], [7.312, 9.922, 6.036], [7.334, 0.398, 10.38], [1.628, 7.661, 5.855], [5.54, 5.311, 12.19], [6.87, 1.757, 11.123], [0.986, 2.712, 8.683], [5.941, 8.342, 9.182], [6.418, 5.698, 6.582], [5.719, 9.681, 8.254], [2.626, 0.084, 11.442], [0.843, 8.947, 12.415], [4.353, 1.982, 8.261], [0.433, 1.247, 6.199], [5.031, 0.62, 6.152], [8.786, 10.09, 6.589], [10.105, 9.967, 12.058], [5.158, 8.416, 10.579], [3.57, 8.506, 12.63], [1.553, 7.498, 9.093], [9.752, 8.802, 6.326], [9.444, 0.815, 5.737], [1.853, 4.984, 5.76], [2.707, 4.094, 11.524], [0.11, 5.183, 10.328], [5.125, 8.299, 12.191], [0.242, 0.966, 12.081], [2.307, 2.667, 12.213], [7.276, 10.336, 13.404], [5.439, 2.349, 10.59], [0.121, 3.906, 9.33], [8.699, 10.322, 8.204], [7.531, 8.361, 9.517], [6.395, 5.186, 10.805], [6.309, 4.344, 13.197], [0.31, 6.62, 9.625], [1.483, 1.745, 9.863], [2.088, 3.343, 7.694], [1.344, 4.98, 11.391], [8.305, 9.8, 9.659], [4.571, 3.098, 9.401], [7.899, 2.956, 10.809], [6.916, 1.356, 12.749], [5.295, 6.881, 6.725], [3.39, 7.703, 18.843], [8.269, 1.674, 24.831], [7.94, 10.424, 23.017], [2.861, 6.04, 20.177], [6.481, 3.191, 14.713], [1.72, 7.759, 20.865], [10.709, 1.679, 24.78], [5.412, 10.431, 22.821], [1.877, 11.03, 18.522], [10.216, 3.166, 20.699], [1.578, 5.174, 23.306], [3.018, 5.173, 24.832], [5.459, 8.679, 24.779], [9.414, 6.925, 24.406], [6.791, 5.059, 21.142], [8.268, 5.174, 24.835], [2.691, 3.424, 23.018], [6.909, 9.969, 16.931], [5.248, 10.689, 20.63], [2.752, 4.513, 18.768], [5.348, 3.496, 20.746], [6.426, 1.816, 21.204], [3.019, 1.674, 24.832], [5.715, 1.127, 17.013], [9.448, 5.106, 13.853], [1.482, 2.126, 21.02], [7.941, 3.426, 23.019], [4.163, 6.924, 24.407], [4.164, 10.423, 24.406], [6.828, 5.176, 23.307], [10.925, 6.4, 18.723], [2.004, 9.18, 19.385], [8.719, 10.272, 19.664], [2.691, 10.424, 23.018], [1.238, 8.77, 17.371], [4.103, 5.021, 21.145], [7.063, 9.746, 20.577], [1.287, 5.19, 21.114], [7.822, 5.842, 18.242], [3.425, 10.626, 15.914], [8.341, 8.843, 17.91], [8.435, 7.419, 20.466], [10.056, 7.863, 17.632], [1.577, 1.675, 23.307], [9.414, 3.425, 24.408], [10.709, 5.18, 24.776], [10.663, 3.432, 22.822], [9.244, 5.029, 20.485], [8.269, 8.674, 24.832], [1.578, 8.675, 23.304], [9.414, 10.424, 24.407], [3.018, 8.673, 24.83], [10.662, 10.434, 22.82], [10.662, 6.933, 22.821], [2.329, 2.283, 19.209], [2.501, 5.01, 16.254], [10.352, 8.986, 19.676], [10.375, 6.734, 20.716], [2.691, 6.923, 23.018], [9.377, 2.157, 16.72], [6.828, 8.675, 23.306], [10.946, 3.14, 18.773], [6.828, 1.674, 23.306], [7.876, 3.284, 17.926], [7.941, 6.924, 23.02], [10.71, 8.68, 24.777], [6.018, 7.104, 19.529], [4.164, 3.424, 24.408], [5.413, 3.43, 22.824], [5.458, 5.179, 24.779], [5.459, 1.676, 24.778], [5.412, 6.933, 22.822], [4.274, 1.528, 16.169], [9.221, 1.516, 20.47], [0.951, 4.748, 17.659], [3.452, 9.894, 20.527], [3.288, 2.596, 17.216], [10.127, 4.108, 16.339], [4.586, 6.064, 17.45], [6.819, 4.439, 17.563], [3.796, 4.62, 17.158], [7.505, 6.12, 19.944], [5.701, 4.233, 18.863], [8.291, 11.261, 17.906], [7.469, 4.896, 15.76], [7.185, 10.207, 15.004], [5.404, 3.859, 16.384], [4.766, 2.101, 14.621], [9.705, 6.863, 15.959], [8.129, 2.293, 15.234], [5.122, 7.919, 18.288], [9.196, 5.288, 15.399], [10.643, 11.483, 16.041], [5.884, 8.129, 16.782], [1.604, 10.489, 16.593], [4.206, 2.004, 19.992], [5.383, 9.599, 18.695]]}, "run_times": ["melt and quench of 2 cells with the learned potential PET-MAD, 64 runs (169 atoms): 4,422 to 5,879 s each on 4 vCPUs (AMD EPYC).", "r²SCAN relaxation, 128 runs (169 atoms): 109 to 1,428 s each on 16 vCPUs (AMD EPYC, Intel Xeon).", "HSE06 single point, 4 runs (169 atoms): 686 to 1,022 s each on 16 vCPUs (AMD EPYC)."]}